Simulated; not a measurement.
{"material": "amorphous Sb₃₄Ge₁₅Se₅₁", "family": "selector and phase-change alloys", "design": {"base": "Se", "second": "Sb", "second_percent": 34, "third": "Ge", "third_percent": 15, "fourth": null, "fourth_percent": 0}, "nominal_atomic_percent": {"Ge": 15.0, "Sb": 34.0, "Se": 51.0}, "method": "One cell of this glass, which learned potentials quenched from the melt and DFT then relaxed. One cell's values scatter about the glass's. The melts were cooled under a load, which was chosen to bring six trial glasses near their measured densities. So fast a quench leaves more disorder than a real glass has, and the composition may really crystallise or unmix. VASP then calculated the cells in r²SCAN+rVV10 at one k-point, without spin. A cell counts as relaxed if no force is over 0.15 eV/Å. A learned potential proposes how the ions follow a strain or a field, and directions in which it slides are pinned. That can leave one cell's modulus a fifth too high. The moduli are Voigt's averages, an upper bound. Neighbours are counted within 0.4 Å of the sum of their covalent radii but not across four-membered rings, and their means are over the atoms. The mean bond length averages each kind of bond's median. The formation energy is from the elements' crystals and molecules, whose runs had their own cutoff and k-meshes, with no correction. The electrons' responses are plain r²SCAN's. The spectrum is of independent electrons on a finer mesh, with the empty bands raised by HSE06's shift. Tauc's line is fitted where α is 100,000 to 400,000 per cm. The index is at 1550 nm, from that spectrum alone. The index leaves out the defects' absorption, below the Tauc gap or under 0.25 eV in r²SCAN. A nearly gapless cell's index can be a fifth from the others'.", "check_against_measurements": {"summary": "Against measurements on chalcogenide films and glasses, this method's mean error, and its root-mean-square error in a change, were: density 3% low and 4% (32 cases, and 1 with no value); Young's modulus 14% low and 20% (32 cases); index 7% high and 11% (18 cases); dielectric constant κ 4% high and 24% (8 cases, and 2 with no value); Tauc gap 22% low and 29% (27 cases). Over amorphous materials of all sorts, they were 1% high and 2% for 50 bond lengths, and 1% high and 13% for 53 coordination numbers. Between like materials the Tauc gap did no better than predicting no change. There were too few cases to judge dielectric constant κ. No formation energy or thermal conductivity was compared.", "properties": {"density": {"bar": "met", "least_change_taken_as_resolved": "10%"}, "Young's modulus": {"bar": "missed, with an error in a change of 20%, against a bar of 13% and 44% for predicting no change", "least_change_taken_as_resolved": "22%"}, "refractive index": {"bar": "missed, with an error in a change of 11%, against a bar of 3.5% and 22% for predicting no change", "least_change_taken_as_resolved": "13%"}, "mean bond length": {"bar": "missed, with an error in a change of 2.7% among films, against a bar of 2% and 22% for predicting no change", "least_change_taken_as_resolved": "4%"}, "mean coordination number": {"bar": "missed, with an error in a change of 13% (15% among films), against a bar of 10% and 69% for predicting no change", "least_change_taken_as_resolved": "17%"}}, "failed": {"Tauc gap, between like materials": "an error in a change of 29%, against a bar of 9% and 24% for predicting no change"}}, "atoms_in_the_cell": {"Ge": 15, "Sb": 34, "Se": 51}, "density_g_per_cm3": 4.993, "youngs_modulus_gpa": 18.21, "mean_coordination": 2.78, "mean_bond_length_angstrom": 2.603, "formation_energy_ev_per_atom": -0.135, "refractive_index": 3.404, "tauc_gap_ev": 0.923, "bulk_modulus_gpa": 16.066, "shear_modulus_gpa": 6.944, "hse06_gap_between_levels_at_gamma_ev": 1.15, "failures": ["It gave no response to a field. The electrons didn't reach self-consistency."], "structure_from_the_learned_potential": {"cubic_cell_side_angstrom": 14.406, "positions_angstrom": {"Ge": [[8.237, 6.876, 1.049], [9.098, 13.285, 8.597], [0.987, 4.636, 13.589], [10.465, 10.372, 3.368], [14.329, 0.983, 13.047], [10.274, 10.135, 9.539], [5.239, 3.454, 4.783], [5.766, 0.125, 12.479], [5.941, 2.163, 10.007], [6.418, 0.89, 7.601], [4.638, 9.038, 3.61], [2.23, 14.267, 7.347], [12.941, 4.913, 4.525], [5.992, 5.957, 10.255], [11.509, 6.188, 1.923]], "Sb": [[6.971, 9.454, 7.732], [3.017, 8.106, 13.847], [5.29, 12.074, 5.265], [4.375, 12.967, 1.046], [9.332, 2.583, 8.717], [12.948, 3.489, 10.312], [2.167, 1.274, 5.042], [1.325, 6.617, 6.701], [14.203, 6.131, 10.165], [6.704, 11.47, 9.807], [7.613, 9.304, 0.154], [1.521, 7.342, 1.82], [14.289, 13.642, 10.993], [0.078, 12.646, 4.476], [10.862, 7.548, 12.446], [7.825, 10.61, 2.72], [4.905, 9.606, 11.148], [13.932, 2.728, 7.715], [7.326, 4.555, 13.064], [12.27, 0.514, 6.98], [11.468, 8.802, 5.367], [13.679, 9.761, 8.299], [6.398, 1.914, 1.614], [13.027, 7.287, 14.336], [2.233, 12.309, 12.098], [10.217, 10.053, 13.763], [10.243, 2.326, 5.961], [0.861, 9.913, 13.147], [13.653, 12.737, 1.231], [2.909, 11.024, 9.603], [4.715, 13.15, 7.885], [5.915, 6.251, 6.44], [11.278, 14.392, 2.327], [10.762, 13.93, 12.84]], "Se": [[7.733, 11.29, 6.098], [1.307, 1.121, 9.188], [3.787, 9.962, 5.609], [8.466, 0.064, 6.464], [12.908, 7.233, 3.778], [7.555, 6.83, 11.781], [1.77, 5.124, 8.777], [0.927, 0.245, 0.657], [3.689, 6.922, 3.28], [6.312, 13.876, 2.507], [7.67, 1.104, 11.518], [4.699, 1.556, 14.1], [9.512, 6.821, 3.08], [3.873, 4.581, 6.386], [4.976, 4.217, 11.522], [11.762, 4.584, 6.5], [0.719, 12.439, 7.056], [8.903, 11.072, 11.235], [10.903, 11.688, 7.864], [7.203, 5.127, 8.383], [10.839, 0.563, 9.447], [6.274, 5.499, 0.86], [2.611, 13.398, 3.871], [7.254, 4.668, 4.81], [9.795, 5.529, 14.187], [12.815, 12.277, 13.126], [9.171, 8.302, 8.549], [10.632, 4.554, 9.791], [11.867, 9.927, 1.482], [13.871, 0.832, 4.538], [4.513, 7.588, 9.454], [1.108, 10.814, 1.153], [12.116, 3.917, 2.551], [13.249, 7.116, 7.751], [1.403, 8.867, 9.493], [12.049, 1.65, 13.624], [5.969, 12.341, 13.377], [2.131, 6.195, 12.228], [13.066, 4.875, 13.344], [4.212, 0.464, 10.753], [4.49, 10.278, 1.557], [5.249, 1.213, 5.486], [1.5, 2.675, 12.384], [1.555, 4.75, 1.447], [6.926, 8.422, 3.856], [12.206, 9.439, 10.715], [11.077, 12.608, 4.202], [0.86, 4.697, 4.908], [13.859, 9.818, 5.499], [9.526, 13.44, 0.685], [4.299, 3.093, 2.65]]}}, "structure_relaxed_by_dft": {"cubic_cell_side_angstrom": 14.548, "positions_angstrom": {"Ge": [[8.292, 6.836, 1.04], [9.166, 13.761, 9.414], [0.95, 4.393, 13.697], [10.551, 10.378, 3.312], [14.297, 0.796, 13.266], [10.231, 10.384, 9.825], [5.303, 3.562, 4.953], [6.461, 0.404, 13.021], [6.602, 2.406, 10.084], [6.079, 1.052, 7.931], [4.611, 9.316, 3.515], [2.235, 14.381, 7.398], [13.184, 5.055, 4.448], [5.943, 6.033, 10.075], [11.695, 6.25, 1.916]], "Sb": [[7.098, 9.673, 7.687], [2.889, 7.891, 13.605], [5.446, 12.365, 5.38], [4.616, 13.336, 1.178], [9.575, 2.77, 8.559], [13.126, 3.448, 10.377], [2.029, 1.37, 5.167], [1.148, 6.862, 6.771], [14.42, 6.109, 10.333], [6.705, 11.635, 9.817], [7.702, 9.271, 0.158], [1.401, 7.428, 1.485], [14.267, 13.384, 11.465], [0.294, 12.694, 4.543], [10.748, 7.491, 12.366], [7.928, 10.669, 2.663], [4.852, 9.661, 10.973], [14.424, 2.615, 7.852], [7.17, 4.745, 13.186], [12.534, 0.53, 7.142], [11.45, 8.723, 5.295], [13.604, 9.715, 8.437], [6.55, 2.145, 1.892], [12.94, 7.242, 14.248], [2.227, 12.185, 12.292], [10.285, 10.003, 13.819], [10.711, 2.409, 5.87], [0.749, 9.773, 13.141], [13.692, 12.752, 1.298], [2.746, 11.116, 9.647], [4.655, 13.287, 8.037], [6.22, 6.402, 6.378], [11.348, 14.305, 2.128], [10.485, 14.073, 12.875]], "Se": [[7.874, 11.487, 6.014], [1.498, 1.102, 9.294], [3.929, 10.235, 5.597], [8.313, 0.277, 7.278], [13.05, 7.401, 3.638], [7.066, 7.038, 11.911], [1.773, 5.28, 8.726], [0.784, 0.143, 0.733], [3.398, 7.32, 3.274], [6.558, 14.204, 2.659], [8.566, 1.474, 13.01], [5.036, 1.806, 14.35], [9.607, 6.679, 3.029], [4.068, 4.891, 6.472], [4.825, 4.047, 10.683], [11.816, 4.74, 6.322], [0.663, 12.575, 7.156], [8.677, 10.996, 11.519], [10.841, 12.161, 8.428], [7.535, 5.445, 8.406], [11.092, 0.917, 9.64], [6.26, 5.551, 0.955], [2.69, 13.691, 3.947], [7.411, 4.608, 4.835], [9.601, 5.394, 14.11], [12.877, 12.188, 13.358], [9.287, 8.597, 8.574], [10.992, 4.753, 9.734], [11.906, 9.825, 1.404], [13.982, 0.663, 4.619], [4.492, 7.715, 9.208], [1.128, 10.189, 1.107], [12.479, 4.015, 2.443], [13.245, 7.118, 7.852], [1.261, 8.917, 9.601], [12.012, 1.495, 13.757], [6.205, 12.685, 13.691], [2.153, 5.817, 12.139], [13.159, 4.802, 13.368], [5.266, 0.515, 11.015], [4.73, 10.668, 1.541], [5.206, 1.331, 5.682], [1.306, 2.411, 12.42], [1.782, 4.557, 1.251], [6.885, 8.514, 3.74], [12.162, 9.48, 10.916], [11.153, 12.586, 4.132], [0.929, 4.921, 4.927], [13.676, 9.97, 5.676], [9.637, 13.087, 0.609], [4.321, 3.123, 2.854]]}}, "run_times": ["melt and quench on a learned NEP in LAMMPS, and an anneal on PET-MAD-S 1.6, 6 runs (100 atoms): 1,089 to 1,345 s each on 4 vCPUs (AMD EPYC).", "r²SCAN+rVV10 relaxation in VASP, 6 runs (100 atoms): 317 to 2,112 s each on 16 vCPUs (AMD EPYC, Intel Xeon).", "r²SCAN response to a field in VASP, with no result: 9,699 s on 16 vCPUs (AMD EPYC).", "r²SCAN+rVV10 elastic constants in VASP, 6 runs (100 atoms): 649 to 1,193 s each on 16 vCPUs (AMD EPYC, Intel Xeon).", "HSE06 levels in VASP, 4 runs (100 atoms): 200 to 274 s each on 16 vCPUs (AMD EPYC).", "r²SCAN optical spectrum in VASP, 4 runs (100 atoms): 324 to 557 s each on 16 vCPUs (AMD EPYC, Intel Xeon).", "r²SCAN response to a field in VASP, 3 runs (100 atoms): 1,813 to 4,313 s each on 16 vCPUs (AMD EPYC).", "r²SCAN+rVV10 force constants in VASP, 3 runs (100 atoms): 376 to 806 s each on 16 vCPUs (AMD EPYC, Intel Xeon)."]}